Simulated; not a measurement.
{"formula": "GdCrSO6", "space_group": "P-31c", "property": "electric field gradients and quadrupole couplings", "method": {"name": "r²SCAN+U (U = 1 eV on Cr)", "program": "dft", "known_error": "In our tests on 74 crystals, none a known magnet or with a U, 83 quadrupole couplings lay typically 10% from the measured ones, but small ones can be far off, and in four salts with nearly degenerate d orbitals Fe's Mössbauer splittings were mostly 1.6 to 3 times too large."}, "notes": ["The gradients are for atoms at rest. Vzz is the tensor's principal value of largest size. A coupling is the size of eQVzz/h, for the isotope's tabulated quadrupole moment Q (Stone, IAEA, INDC(NDS)-0833, 2021).", "Spin–orbit coupling is left out, which can move the gradients at and beside Gd. In our tests it moved some heavy elements' by next to nothing, and Bi's in Bi₂Se₃ by over half.", "The gradient at Gd is less sure than the known error says: in our tests on three metals, Gd's was 0.4 to 1.6 times the measured one.", "The gradients are those of the magnetic state, whose order, uneven filling of the orbitals or slight distortion can give a site a gradient or an asymmetry that the structure's symmetry forbids. Where it makes a site's atoms differ, the largest is given. An NQR line leaves out the hyperfine field of that order, which would split it.", "The remaining notes are on the crystal's structure and ground state.", "In our tests on oxides, the gap in r²SCAN with a U missed measured ones by 0.5 eV on average, and was about as often too wide as too narrow.", "r²SCAN+U can choose the wrong magnetic order, or give one to a crystal that really has none."], "values": {"sites": {"Gd": {"Vzz_1e21_V_per_m2": -14.7, "asymmetry": 0.0, "isotope": "155Gd", "quadrupole_coupling_size_MHz": 451, "highest_NQR_line_MHz": 225}, "Cr": {"Vzz_1e21_V_per_m2": 2.43, "asymmetry": 0.0, "isotope": "53Cr", "quadrupole_coupling_size_MHz": 8.81, "highest_NQR_line_MHz": 4.4}, "S": {"Vzz_1e21_V_per_m2": 0.56, "asymmetry": 0.08, "isotope": "33S", "quadrupole_coupling_size_MHz": 0.948, "highest_NQR_line_MHz": 0.474}, "O": {"Vzz_1e21_V_per_m2": 14.7, "asymmetry": 0.43, "Vzz_axis": "towards a neighbouring S", "isotope": "17O", "quadrupole_coupling_size_MHz": 9.09, "highest_NQR_line_MHz": 2.64}}}, "structure": {"cell": {"a": 4.862, "c": 9.633}, "sites": [["Gd", "2b", 0, 0, 0], ["Cr", "2c", "1/3", "2/3", 0.25], ["S", "2d", "2/3", "1/3", 0.25], ["O", "12i", 0.0439, 0.394, 0.6497]], "relaxed_in": "r²SCAN+U (U = 1 eV on Cr)", "starting_structure": "a calculated one from the Open Quantum Materials Database"}, "ground_state": {"method": "r²SCAN+U", "program": "dft", "energy_above_hull_meV_per_atom": 315, "magnetic_order": "antiferromagnetic"}, "notes_on_the_results": {"notes": ["By Löwdin's projections, O's p orbital along the axis of Vzz holds 1.42 electrons, and the two across it 1.78 each on average. These counts move charge from anions to cations, so they compare only between sites with like neighbours, and to about 0.03 electron. In our tests such counts followed large changes of a gradient, but not always those of about 10%."]}, "run_times": {"this_property": ["r²SCAN+U single point with electric field gradients (36 atoms, 128 k-points, spin-polarised): 70 s on 16 vCPUs (Intel Xeon).", "r²SCAN+U single point (36 atoms, 128 k-points, spin-polarised): 83 s on 16 vCPUs (Intel Xeon).", "Together these used 41 vCPU-minutes."]}}